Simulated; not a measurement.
{"formula": "Ag2MgGeS4", "space_group": "Pmn2_1", "property": "Seebeck coefficient against doping and temperature", "of": {"carriers": "electrons"}, "method": {"name": "Boltzmann equation at a constant relaxation time, on r²SCAN's bands with spin–orbit coupling", "program": "The DFT code and BoltzTraP2 26.3.1", "known_error": "In our only tests with gaps over 1 eV in r²SCAN, on three oxides and TiCoSb, whose gaps reach 2.2 eV, it fell short of all 14 measured coefficients, typically by a third."}, "notes": ["BoltzTraP2 interpolated the bands from 116 k-points that symmetry leaves distinct, and misses further points near the edges by about 1 meV.", "Each mass is that of one parabolic band with as many electrons and the same conductivity or Seebeck coefficient.", "The values without an axis are for grains of all orientations side by side.", "While one sign of carrier conducts, the coefficient depends on how the relaxation time changes with energy, and not on its length. The second set of values has scattering in proportion to the density of states, which in doped crystals missed measurements by more, nearly always falling short, and sometimes had the wrong sign.", "Doping only moves the Fermi level in the static crystal's bands, which is crude at 10²¹ per cm³. Phonon drag and polarons are left out, and whether the crystal can be so doped or so heated isn't calculated.", "The remaining notes are on the crystal's structure and ground state.", "r²SCAN puts Cu's and Ag's filled d levels too high, so such a compound's gap is typically 0.6 to 1.1 eV too narrow, and can close."], "caution": "Some of these results are doubtful; see the notes after them.", "values": {"net_doping_per_cm3": [1e+18, 1e+19, 1e+20, 1e+21], "seebeck_coefficient_microvolt_per_K": {"300 K": [-313, -137, -38, null], "600 K": [-406, -216, -76, null], "900 K": [-467, -274, -120, null]}, "seebeck_coefficient_with_scattering_by_density_of_states_microvolt_per_K": {"300 K": [-260, -94, -11, null], "600 K": [-348, -161, -26, null], "900 K": [-401, -208, -47, null]}, "seebeck_coefficient_by_axis_microvolt_per_K": {"a": {"300 K": [-315, -138, -41, null], "600 K": [-410, -220, -86, null], "900 K": [-479, -287, -143, null]}, "b": {"300 K": [-313, -136, -36, null], "600 K": [-404, -214, -71, null], "900 K": [-461, -267, -105, null]}, "c": {"300 K": [-313, -136, -36, null], "600 K": [-404, -214, -70, null], "900 K": [-460, -266, -104, null]}}, "conductivity_over_relaxation_time_1e18_per_ohm_m_s": {"300 K": [0.11, 1.0, 8.0, null], "600 K": [0.099, 0.96, 7.6, null], "900 K": [0.088, 0.85, 6.8, null]}, "conductivity_over_relaxation_time_by_axis_1e18_per_ohm_m_s": {"a": {"300 K": [0.12, 1.1, 9.1, null], "600 K": [0.11, 1.0, 8.8, null], "900 K": [0.098, 0.96, 8.2, null]}, "b": {"300 K": [0.1, 0.96, 7.2, null], "600 K": [0.091, 0.88, 6.8, null], "900 K": [0.079, 0.77, 5.9, null]}, "c": {"300 K": [0.11, 1.1, 7.7, null], "600 K": [0.099, 0.96, 7.3, null], "900 K": [0.086, 0.83, 6.3, null]}}, "undoped_seebeck_coefficient_microvolt_per_K": {"900 K": -597}, "undoped_seebeck_coefficient_with_scattering_by_density_of_states_microvolt_per_K": {"900 K": -840}, "undoped_seebeck_coefficient_by_axis_microvolt_per_K": {"a": {"900 K": -366}, "b": {"900 K": -776}, "c": {"900 K": -764}}, "undoped_conductivity_over_relaxation_time_1e18_per_ohm_m_s": {"900 K": 0.00054}, "undoped_conductivity_over_relaxation_time_by_axis_1e18_per_ohm_m_s": {"a": {"900 K": 0.00069}, "b": {"900 K": 0.00044}, "c": {"900 K": 0.00048}}, "undoped_carriers_of_each_sign_per_cm3": {"900 K": 5200000000000000.0}, "fermi_level_above_the_conduction_band_bottom_eV": {"300 K": [-0.03, 0.06, 0.27, null], "600 K": [-0.11, 0.02, 0.25, null], "900 K": [-0.23, -0.04, 0.22, null]}, "conductivity_mass_in_electron_masses": {"300 K": [0.26, 0.27, 0.35, null], "600 K": [0.28, 0.29, 0.37, null], "900 K": [0.32, 0.33, 0.41, null]}, "seebeck_mass_in_electron_masses": {"300 K": [0.24, 0.25, 0.27, null], "600 K": [0.25, 0.26, 0.28, null], "900 K": [0.27, 0.28, 0.32, null]}, "highest_power_factor_over_relaxation_time_1e10_W_per_m_K2_s": {"300 K": 1.9, "600 K": 6.9, "900 K": 16}, "doping_at_that_power_factor_per_cm3": {"300 K": 1e+19, "600 K": 5e+20, "900 K": 6e+20}, "seebeck_coefficient_at_that_power_factor_microvolt_per_K": {"300 K": -134, "600 K": -59, "900 K": -85}, "with_a_coefficient_of_at_least_100_microvolt_per_K": {"highest_power_factor_over_relaxation_time_1e10_W_per_m_K2_s": {"600 K": 5.2, "900 K": 10}, "doping_at_that_power_factor_per_cm3": {"600 K": 3e+19, "900 K": 2e+20}, "seebeck_coefficient_at_that_power_factor_microvolt_per_K": {"600 K": -137, "900 K": -100}}, "gap_of_these_bands_eV": 1.53}, "structure": {"cell": {"a": 7.688, "b": 7.071, "c": 6.581}, "sites": [["Ag", "4b", 0.2413, 0.174, 0], ["Mg", "2a", 0, 0.3541, 0.4787], ["Ge", "2a", 0, 0.6713, 0.9849], ["S", "2a", 0, 0.3826, 0.8527], ["S", "2a", 0, 0.6659, 0.3224], ["S", "4b", 0.2366, 0.8291, 0.8824]], "relaxed_in": "r²SCAN", "starting_structure": "a calculated one from the Alexandria database"}, "ground_state": {"method": "r²SCAN", "program": "dft", "energy_above_hull_meV_per_atom": 8, "magnetic_order": "none"}, "notes_on_the_results": {"notes": ["The bands have a gap of 1.53 eV, against a gap of 1.53 eV without spin–orbit coupling.", "Within 0.3 eV of their bottom, the conduction bands have minima at Γ (one valley).", "The undoped values hang on the gap, and the coefficient above all on the assumption that electrons and holes have the same relaxation time. At 900 K they hold only for a perfect crystal, since a real one's defects can outnumber so few carriers. At 900 K the coefficient can be tens of μV/K off, since the sums count no state over 18 kT from the Fermi level. At 300 and 600 K the gap is too wide for the sums to give them.", "A null Seebeck coefficient at one doping is where the Fermi level would lie over 0.5 eV beyond the gap, which wasn't calculated.", "The highest power factor is sought among the dopings of 10¹⁷ to 10²¹ per cm³ that give the coefficient the carriers' own sign, and leave the Fermi level within 0.5 eV of the gap. At 600 and 900 K it is still rising at one of those limits. At 600 and 900 K its coefficient is under 100 μV/K in size, so the carriers' own conduction of heat would leave a poor thermoelectric."]}, "run_times": {"this_property": ["r²SCAN+SOC single point with band energies, 3 runs (16 atoms, 36 k-points): from 23 s (bands at 30 k-points) to 67 s (bands at 78 k-points) on 16 vCPUs (AMD EPYC), summing to 2.0 min.", "BoltzTraP2, band interpolation and Boltzmann transport (16 atoms, 20 bands, 116 irreducible k-points): 4 s on 4 vCPUs (AMD EPYC).", "BoltzTraP2, band interpolation and search for valleys (16 atoms, 20 bands, 116 irreducible k-points): 2 s on 4 vCPUs (AMD EPYC).", "Together these used 33 vCPU-minutes."]}}